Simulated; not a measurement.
{"formula": "YbCuSb", "space_group": "P6_3/mmc", "property": "phonon-limited electrical resistivity", "method": {"name": "An attempt at harmonic phonons and their coupling to the electrons by linear response in PBEsol, with spin–orbit coupling", "program": "dft", "known_error": "In our tests on 16 heavy metals it gave 0.6 to 1.3 times the measured resistivities, and typically 0.85 times, but no crystal in those tests has f electrons among its bands."}, "notes": ["The second relaxation has no spin–orbit coupling.", "It's in PBEsol since we don't run r²SCAN's linear response with spin–orbit coupling.", "The remaining notes are on the crystal's structure and ground state.", "r²SCAN binds trivalent Yb too weakly, by about 0.6 eV for each Yb atom beyond its usual error, and divalent YbCl₂ by 0.4, in our tests against measurement."], "caution": "The crystal's structure or ground state is in some doubt; see the notes after the results.", "values": {"resistivity_300K_microohm_cm": null}, "structure": {"cell": {"a": 4.425, "c": 7.894}, "sites": [["Yb", "2a", 0, 0, 0], ["Cu", "2c", "1/3", "2/3", 0.25], ["Sb", "2d", "1/3", "2/3", 0.75]], "relaxed_in": "r²SCAN", "starting_structure": "a calculated one from the Materials Project"}, "ground_state": {"method": "r²SCAN", "program": "dft", "energy_above_hull_meV_per_atom": 0, "magnetic_order": "none"}, "notes_on_the_results": {"notes": ["No value is given. In PBEsol it has an imaginary harmonic phonon, of 3.6i meV at Γ. The crystal may distort, or be held by its atoms' own motion, or the functional may be wrong. A mode this small can also come from too few k-points. In that phonon, Cu has 86% of the atoms' mean square displacement and Sb 14%. That displacement is 100% along c. Of the mean square motion between Cu and its nearest neighbours (Sb), nearly all is across the bonds. For the linear response, the crystal was first relaxed again in PBEsol, where its volume is 4.9% smaller and its cell's proportions change by 4%. PBEsol treats the f electrons of Yb as ordinary band electrons, which is wrong where they are nearly localised. Semilocal functionals put Yb's filled 4f levels too high, which makes metals of some of its compounds that are really insulators, and this may be one.", "The remaining notes are on the crystal's structure and ground state.", "The crystal's relaxation began in space group P6_3mc with 6 atoms in the primitive cell, and ended within 0.03 Å of the higher symmetry of space group P6_3/mmc.", "r²SCAN puts ytterbium's filled 4f states too high, which often closes a gap. In that functional the crystal's electrons nearly fill whole bands, so the real one may well be a semiconductor.", "Spin–orbit coupling takes the ground state's density of states at the Fermi level from 0.25 to 1.56 per eV per atom. So large a change may come from a sharp peak, and is then unreliable."]}, "run_times": {"this_property": ["PBEsol single point, 2 runs (6 atoms): 5 s (75 k-points) and 8 s (847 k-points) on 4 vCPUs (AMD EPYC).", "PBEsol relaxation (6 atoms, 405 k-points, 5 steps): 12 s on 4 vCPUs (AMD EPYC).", "PBEsol+SOC DFPT electron–phonon coupling with its ground state, Boltzmann resistivity and Eliashberg equations, stopped early after an imaginary phonon (6 atoms, 486 k-points, 18-point q-mesh): 12 min on 60 vCPUs (Intel Xeon).", "Together these used 12 vCPU-hours."]}}